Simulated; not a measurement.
{"formula": "Ru6ZnP4", "space_group": "P-6m2", "property": "electric field gradients and quadrupole couplings", "method": {"name": "r²SCAN", "program": "dft", "known_error": "In our tests on 74 crystals, 83 quadrupole couplings of various elements lay typically 10% from the measured ones, and within 25% four times in five, though small ones can be far off."}, "notes": ["The gradients are for atoms at rest. Vzz is the tensor's principal value of largest size. A coupling is the size of eQVzz/h, for the isotope's tabulated quadrupole moment Q (Stone, IAEA, INDC(NDS)-0833, 2021). A site's number counts its element's sites in the structure's order."], "caution": "Some of these results are doubtful; see the notes after them.", "values": {"sites": {"Ru1": {"Vzz_1e21_V_per_m2": -5.14, "asymmetry": 0.43, "isotope": "101Ru", "quadrupole_coupling_size_MHz": 57.2, "highest_NQR_line_MHz": 16.6}, "Ru2": {"Vzz_1e21_V_per_m2": -8.73, "asymmetry": 0.01, "isotope": "101Ru", "quadrupole_coupling_size_MHz": 97.1, "highest_NQR_line_MHz": 29.1}, "Zn": {"Vzz_1e21_V_per_m2": 0.46, "asymmetry": 0.0, "Vzz_axis": "along c", "isotope": "67Zn", "quadrupole_coupling_size_MHz": 1.36, "highest_NQR_line_MHz": 0.407}, "P1": {"Vzz_1e21_V_per_m2": 0.25, "asymmetry": 0.0}, "P2": {"Vzz_1e21_V_per_m2": -3.42, "asymmetry": 0.78}}}, "structure": {"cell": {"a": 7.007, "c": 3.476}, "sites": [["Ru", "3j", 0.5379, 0.4621, 0], ["Ru", "3k", 0.1908, 0.8092, 0.5], ["Zn", "1a", 0, 0, 0], ["P", "1c", "1/3", "2/3", 0], ["P", "3k", 0.8132, 0.1868, 0.5]], "relaxed_in": "r²SCAN", "starting_structure": "a calculated one from the Alexandria database"}, "ground_state": {"method": "r²SCAN", "program": "dft", "energy_above_hull_meV_per_atom": 46, "magnetic_order": "none"}, "notes_on_the_results": {"notes": ["At Zn, a coarser mesh of k-points changes the gradient by 8%.", "At Ru1, Ru2, P1 and P2, a coarser mesh of k-points may change the gradient by up to a quarter, or by 0.04 × 10²¹ V/m² where it is small."]}, "run_times": {"this_property": ["r²SCAN single point with electric field gradients, 2 runs (11 atoms): 26 s (686 k-points) and 38 s (1,458 k-points) on 4 vCPUs (AMD EPYC)."]}}